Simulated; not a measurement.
{"formula": "Rb3CeSc2Te6", "space_group": "C2/m", "property": "relaxed structure and formation energy", "method": {"name": "r²SCAN+rVV10", "program": "dft", "known_error": "On compounds with a large volume per atom in our tests, it missed measured formation enthalpies by 0.06 eV per atom and volumes by 1.7% on average. Its competing phases and elements may have used any of our builds. Put on one zero, their energies agreed within 0.13 meV per atom in nine of ten, but about one magnetic run in fifty ended in another state."}, "notes": ["A learned potential took the relaxation's first steps, and DFT finished it. No distortion of lower symmetry was looked for, except any that an order of spins or orbitals brings, so the crystal may be unstable against one.", "The hull is built from a list of measured and predicted phases of these elements, in the same method. Most of those were relaxed by a learned potential and then loosely by DFT, which in a few left the potential's cell as it was.", "In our tests the cohesive energies of 22 transition metals missed by 0.4 eV per atom on average, and a compound carries its elements' errors in proportion.", "A label such as Rb1 counts that element's sites, in the structure's order.", "The formation energy is relative to bcc Rb, fcc Ce, hcp Sc (ferromagnetic in r²SCAN+rVV10, unlike the real metal; the moments lower that metal by about 40 meV per Sc atom) and trigonal Te.", "Our list of phases has no other structure of this formula, so none was compared.", "r²SCAN leaves the 4f electron of trivalent Ce at the Fermi level, which can make an insulator a metal. A partly filled 4f shell has several states in r²SCAN, and a calculation can end in one that is up to 0.1 eV per atom above the lowest.", "Beside the open 4f shell of trivalent Ce, Eu or Yb, the gap in r²SCAN+rVV10 usually opens at the 4f levels, and was 4 to 8 times too narrow in our tests on five oxides.", "r²SCAN+rVV10 can choose the wrong magnetic order, or give one to a crystal that really has none.", "The moment on Ce is the spin alone, without the orbital moment, which opposes the spin and is usually larger."], "caution": "Some of these results are doubtful; see the notes after them.", "structure": {"cell": {"a": 7.672, "b": 13.287, "c": 8.787, "beta": 106.99}, "sites": [["Rb", "2a", 0, 0, 0], ["Rb", "4g", 0, 0.3401, 0], ["Ce", "2d", 0, 0.5, 0.5], ["Sc", "4h", 0, 0.1675, 0.5], ["Te", "4i", 0.2111, 0, 0.6944], ["Te", "8j", 0.2429, 0.3232, 0.6974]], "relaxed_in": "r²SCAN+rVV10", "before_relaxation": {"source": "a calculated one from the Alexandria database", "space_group": "C2/m", "cell": {"a": 7.726, "b": 13.384, "c": 8.903, "beta": 106.89}, "sites": [["Rb", "2a", 0, 0, 0], ["Rb", "4g", 0, 0.3381, 0], ["Ce", "2d", 0, 0.5, 0.5], ["Sc", "4h", 0, 0.1672, 0.5], ["Te", "4i", 0.2117, 0, 0.6926], ["Te", "8j", 0.2412, 0.3237, 0.6941]]}}, "values": {"formation_energy_eV_per_atom": -1.524, "energy_above_hull_meV_per_atom": 14, "cohesive_energy_eV_per_atom": 4.05, "band_gap_eV": 0.78, "gap_is_direct": true, "least_direct_gap_eV": 0.78, "density_g_per_cm3": 4.85, "volume_Å3_per_atom": 35.69, "magnetic_order": "ferromagnetic", "kind_of_order_is_decided_in_this_method": false, "net_moment_μB_per_formula_unit": 1.0, "dimensions_of_bonding": 3, "is_polar": false, "nearest_neighbours_Å": {"Sc–Te": 2.98, "Ce–Te": 3.17, "Rb–Te": 3.52}, "neighbours": {"Rb1": "6 Te (2 at 3.52 and 4 at 3.66 Å)", "Rb2": "6 Te (2 at 3.55, 2 at 3.63 and 2 at 3.67 Å)", "Ce": "6 Te (2 at 3.17 and 4 at 3.18 Å) [CeTe₆ octahedron, angles 84 to 96°]", "Sc": "6 Te (4 at 2.98 and 2 at 2.99 Å) [ScTe₆ octahedron, angles 83 to 92°]", "Te1": "2 Sc at 2.98 Å, 1 Ce at 3.17 Å and 3 Rb (1 at 3.52 and 2 at 3.63 Å)", "Te2": "2 Sc at 2.98 and 2.99 Å, 1 Ce at 3.18 Å and 3 Rb (1 at 3.55, 1 at 3.66 and 1 at 3.67 Å)"}, "lowest_mixture_of_other_formulas": [{"formula": "RbScTe2", "space_group": "R-3m", "share_of_atoms": 0.667, "formation_energy_eV_per_atom": -1.474, "structure_is_by_analogy": true}, {"formula": "RbCeTe2", "space_group": "R-3m", "share_of_atoms": 0.333, "formation_energy_eV_per_atom": -1.664, "structure_is_from": "the Materials Project"}], "energy_above_that_mixture_meV_per_atom": 14}, "notes_on_the_results": {"notes": ["Through its 6 Te, Ce shares edges with 6 Sc. Through its 6 Te, Sc shares edges with 3 Ce and 3 Sc. That count leaves out Rb.", "The magnetic order is undecided, since the lowest states are too close to rank with confidence. The spins lie 7.7 Å or more apart and hardly couple, so they would be paramagnetic at all but the lowest temperatures.", "The band gap is direct, at the zone-boundary point k = (0, 1, 0). Both edges of the gap belong to the majority spin. The calculation leaves out spin–orbit coupling, which may narrow its gap. In our tests on 257 tellurides, it took 0.2 eV off the gap in the median, and up to 0.6. Here k is in the reciprocal axes of the conventional cell.", "Its bands and formation energy have no values with spin–orbit coupling, since the further runs for that didn't find the crystal's magnetic state again. In r²SCAN+rVV10 their gaps are 0.72 eV with it and 0.78 eV without it, on their own k-mesh."]}, "run_times": {"relaxation_and_ground_state": ["The learned potential PET-MAD, first guess at the structure, which DFT may not use (12 atoms): 12 s on 4 vCPUs (AMD EPYC).", "r²SCAN+rVV10 single point, 3 runs (12 atoms, spin-polarised): from 1.8 min (3×3×3 k-mesh) to 5.1 min (32 k-points, light settings) on 4 vCPUs (Intel Xeon), summing to 8.9 min.", "r²SCAN+rVV10 single point, 7 runs (spin-polarised): from 19 s (24 atoms, 15 k-points, light settings) to 1.7 min (12 atoms, 128 k-points) on 16 vCPUs, summing to 5.6 min.", "r²SCAN+rVV10 relaxation, 4 runs (spin-polarised): from 2.4 min (12 atoms, 100 k-points, 2 steps) to 4.2 min (12 atoms, 48 k-points, 7 steps) on 16 vCPUs (Intel Xeon), summing to 13 min.", "r²SCAN+rVV10 single point (12 atoms, 30 k-points, light settings): 19 s on 4 vCPUs (Intel Xeon).", "r²SCAN+rVV10 single point, 2 runs (24 atoms, 18 k-points, spin-polarised, light settings): 27 to 58 s each on 16 vCPUs (Intel Xeon).", "r²SCAN+rVV10 single point with band energies, 4 runs (12 atoms, spin-polarised): from 1.7 min (30 k-points, bands at 13 k-points) to 3.9 min (96 k-points, bands at 118 k-points) on 16 vCPUs, summing to 10 min.", "r²SCAN+rVV10+SOC single point with band energies (12 atoms, 30 k-points, bands at 13 k-points): 4.7 min on 16 vCPUs (Intel Xeon).", "Together these used 9.9 vCPU-hours."]}}